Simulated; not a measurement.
{"formula": "Na4In3GaO8", "space_group": "R-3m", "property": "refractive index and optical absorption", "method": {"name": "r²SCAN by independent particles, moved to HSE06's gap, without excitons, local fields, phonons or spin–orbit coupling", "program": "dft", "known_error": "In our tests on 54 crystals with direct gaps over 1.2 eV, it missed the refractive index measured below the gap by 3% on average, while Abbe numbers were about a quarter too high, and absorption near the edge was often only half the measured."}, "notes": ["The onsets share the error of HSE06's gap. In our tests on 31 oxides and halides of Zn, Cd, Ga, In, Ge, Sn or Sb, HSE06's gap was nearly always narrower than the measured one, by 0.55 eV on average.", "The remaining notes are on the crystal's structure and ground state.", "The gap in r²SCAN is typically 20 to 30% too narrow, by our tests."], "structure": {"cell": {"a": 6.359, "c": 16.231}, "sites": [["Na", "3a", 0, 0, 0], ["Na", "9e", 0.5, 0, 0], ["In", "9d", 0.5, 0, 0.5], ["Ga", "3b", 0, 0, 0.5], ["O", "6c", 0, 0, 0.2388], ["O", "18h", 0.1579, 0.8421, 0.5692]], "relaxed_in": "r²SCAN", "starting_structure": "a calculated one from the Alexandria database"}, "values": {"refractive_index_at_long_wavelengths": 1.84, "electronic_permittivity": 3.4, "refractive_index_at_589_nm": 1.88, "refractive_index_at_589_nm_by_polarisation": {"across c": 1.91, "along c": 1.82}, "birefringence_at_long_wavelengths": 0.078, "birefringence_at_589_nm": 0.084, "abbe_number": 31, "onset_of_direct_absorption_at_1_per_μm_eV": 4.23, "onset_above_band_gap_eV": 0.48, "onset_of_direct_absorption_at_10_per_μm_eV": 4.71, "direct_absorption_at_589_nm_per_μm": 0, "efficiency_of_an_ideal_solar_cell_0.5_μm_thick_by_direct_absorption_percent": 0.0}, "ground_state": {"method": "r²SCAN", "program": "dft", "energy_above_hull_meV_per_atom": 28, "magnetic_order": "none"}, "notes_on_the_results": {"notes": ["Every transition is moved up by 0.93 eV, which makes the least direct gap 3.75 eV, as in HSE06. That is also its band gap. The calculated cell is nearly 4 copies of a smaller one, whose bands it folds together, so the least direct gap here may be an indirect gap of that smaller cell.", "The transition across r²SCAN's least direct gap, at Γ in this cell's folded zone, is forbidden or nearly so: its Kane energy 2|p|²/m is under 0.01 eV. The first transition at that point whose mean Kane energy is 1 eV or more lies 0.47 eV higher.", "Direct absorption that is under 1 per μm, but can still matter in a thick piece, begins at the least direct gap of 3.75 eV.", "The polarisations' onsets lie close together: their spread, from where one reaches 1 per μm to where all do, is 0.03 eV.", "Up to 11 eV, the mean ε₂, smoothed by 0.1 eV, has a peak of 4.0 at 9.7 eV."]}, "run_times": {"this_property": ["HSE06 single point (16 atoms, 4×4×4 k-mesh): 10 s on 16 vCPUs (Intel Xeon).", "r²SCAN single point with independent-particle optics (16 atoms, 108 k-points, 112 bands, k·p interpolation between the k-points): 27 s on 4 vCPUs (AMD EPYC).", "r²SCAN single point with independent-particle optics (16 atoms, 108 k-points, 1 k-point for the optics, 25 empty bands): 23 s on 4 vCPUs (Intel Xeon).", "Together these used 6.0 vCPU-minutes."]}}